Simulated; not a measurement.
{"formula": "Ba2ErNpS6", "space_group": "P2_1/c", "property": "relaxed structure and formation energy", "method": {"name": "r²SCAN+rVV10", "program": "Our DFT code, and our DFT code for spin–orbit coupling", "known_error": "On compounds of Pa to Cm in our tests, with or without rVV10, it missed over 50 measured formation enthalpies by 0.07 to 0.08 eV per atom and 147 volumes by 2.2% on average."}, "notes": ["A learned potential took the relaxation's first steps, and DFT finished it. No distortion of lower symmetry was looked for, except any that an order of spins or orbitals brings, so the crystal may be unstable against one.", "The values with spin–orbit coupling rest on a further run, with no atom moved and the spins started along c. All the others leave it out. With Pa to Cm we haven't tested the coupling's effect on the formation energy against measurement, and it can differ much between functionals and between programs.", "The hull is built from a list of measured and predicted phases of these elements, in the same method. Most of those were relaxed by a learned potential and then loosely by DFT, which in a few left the potential's cell as it was.", "A label such as S1 counts that element's sites, in the structure's order.", "Our list of phases has no other structure of this formula, so none was compared.", "Er is calculated as trivalent, with its 4f electrons held in the core, so their moment and levels are left out. Its PAW file is pslibrary's, regenerated with an added f projector that was set by agreement with VASP.", "A partly filled 5f shell has several states in r²SCAN, and a calculation can end in one that is up to 0.1 eV per atom above the lowest, with another gap and another ranking of the magnetic orders.", "The moments on neptunium are the spins alone, without the orbital moment, which opposes the spin and is usually as large or larger. The real moments on neptunium, and their order, may be quite different, or they may vanish.", "Neptunium has no stable isotope, so this crystal is radioactive.", "r²SCAN+rVV10 can choose the wrong magnetic order, or give one to a crystal that really has none."], "values": {"formation_energy_eV_per_atom": -2.163, "energy_above_hull_meV_per_atom": 49, "band_gap_eV": 0.77, "gap_is_direct": false, "least_direct_gap_eV": 0.88, "density_g_per_cm3": 5.4, "volume_Å3_per_atom": 26.81, "magnetic_order_without_4f_moments": "antiferromagnetic", "kind_of_order_is_decided_in_this_method": true, "net_moment_without_4f_moments_μB_per_formula_unit": 0.0, "formation_energy_with_spin_orbit_eV_per_atom": -2.172, "band_gap_with_spin_orbit_eV": 0.68, "dimensions_of_bonding": 3, "is_polar": false, "nearest_neighbours_Å": {"Np–S": 2.59, "Er–S": 2.66, "Ba–S": 3.15}, "neighbours": {"Ba": "8 S at 3.15 to 3.53 Å [1 more S at 4.05 Å]", "Er": "6 S (2 at 2.66, 2 at 2.67 and 2 at 2.68 Å) [ErS₆ octahedron]", "Np": "6 S (4 at 2.59 and 2 at 2.61 Å) [NpS₆ octahedron]", "S1": "1 Np at 2.59 Å, 1 Er at 2.66 Å and 2 Ba at 3.15 and 3.22 Å", "S2": "1 Np at 2.59 Å, 1 Er at 2.68 Å and 3 Ba (1 at 3.18, 1 at 3.41 and 1 at 3.52 Å)", "S3": "1 Np at 2.61 Å, 1 Er at 2.67 Å and 3 Ba (1 at 3.18, 1 at 3.41 and 1 at 3.53 Å)"}, "lowest_mixture_of_other_formulas": [{"formula": "BaNpS3", "space_group": "Pnma", "share_of_atoms": 0.458, "formation_energy_eV_per_atom": -2.157, "structure_is_by_analogy": true}, {"formula": "BaEr2S4", "space_group": "Pnma", "share_of_atoms": 0.35, "formation_energy_eV_per_atom": -2.509, "structure_is_from": "the Materials Project"}, {"formula": "BaS3", "space_group": "P-42_1m", "share_of_atoms": 0.1, "formation_energy_eV_per_atom": -1.321, "structure_is_from": "the Materials Project"}, {"formula": "Ba4NpS6", "space_group": "R-3c", "share_of_atoms": 0.092, "formation_energy_eV_per_atom": -2.325, "structure_is_by_analogy": true}], "energy_above_that_mixture_meV_per_atom": 49}, "structure": {"cell": {"a": 7.113, "b": 7.366, "c": 12.469, "beta": 124.84}, "sites": [["Ba", "4e", 0.2654, 0.0593, 0.7497], ["Er", "2a", 0, 0, 0], ["Np", "2d", 0.5, 0, 0.5], ["S", "4e", 0.1738, 0.0133, 0.2534], ["S", "4e", 0.2465, 0.7007, 0.0402], ["S", "4e", 0.3436, 0.2076, 0.0419]], "relaxed_in": "r²SCAN+rVV10", "before_relaxation": {"source": "a calculated one from the Alexandria database", "space_group": "P2_1/c", "cell": {"a": 7.196, "b": 7.411, "c": 12.566, "beta": 124.92}, "sites": [["Ba", "4e", 0.2639, 0.0567, 0.7495], ["Er", "2a", 0, 0, 0], ["Np", "2d", 0.5, 0, 0.5], ["S", "4e", 0.1765, 0.0162, 0.2543], ["S", "4e", 0.2512, 0.7028, 0.0407], ["S", "4e", 0.3402, 0.2113, 0.0416]]}}, "notes_on_the_results": {"notes": ["The earlier builds can't add it with PAW files that hold 4f electrons in the core. The runs started from the ground state's moments, but not from its filling of the f orbitals, and may have ended in another. The two runs' gaps are 0.73 eV with the coupling and 0.82 eV without it, and the gap that is given adds that change to the ground state's own. The run with the coupling was started afresh, and also from the state without it. The starts ended within 0.1 meV per atom of each other, and the first is given. The spins' common axis was held where it started, and another may be lower in energy.", "Through its 8 S, Ba shares faces with 1 Er and 1 Np, edges with 4 Ba, 2 Er and 2 Np, and corners with 6 Ba, 1 Er and 1 Np. Through its 6 S, Er shares faces with 2 Ba, edges with 4 Ba, and corners with 2 Ba and 6 Np. Through its 6 S, Np shares faces with 2 Ba, edges with 4 Ba, and corners with 2 Ba and 6 Er.", "The formation energy is relative to bcc Ba, hcp Er (with weak ferromagnetic 5d moments in r²SCAN+rVV10; another order or stacking of that metal may lie slightly lower), α-Np and orthorhombic S₈.", "Formation energies here have false steps from one lanthanide to the next. The energy above the hull mostly cancels these steps. These calculations overstate the lanthanides' contraction. In our r²SCAN tests against measured cells, insulators' volumes were typically 2% too large with Pr or Nd and 1 to 2% too small with Dy to Tm, against 0.5% too large with Y, La or Lu.", "Its gap is called direct or indirect in the zone of the magnetic cell, which is twice as large as the crystal's primitive cell and folds its bands. r²SCAN puts the filled 5f levels of neptunium too high and the empty ones too low, so the real gap may be much wider than r²SCAN's."]}, "run_times": {"relaxation_and_ground_state": ["The learned potential PET-OMat, first guess at the structure, which DFT may not use (20 atoms): 9 s on 4 vCPUs (AMD EPYC).", "Our DFT code, r²SCAN+rVV10 single point, 16 runs (spin-polarised): from 37 s (20 atoms, 24 k-points, light settings) to 9.8 min (40 atoms, 48 k-points) on 16 vCPUs (Intel Xeon), summing to 35 min.", "Our DFT code, r²SCAN+rVV10 single point (20 atoms, 24 k-points, light settings): 39 s on 4 vCPUs (Intel Xeon).", "Our DFT code, r²SCAN+rVV10 relaxation, 2 runs (spin-polarised): 4.2 min (20 atoms, 36 k-points, 6 steps) and 10 min (40 atoms, 16 k-points, 5 steps) on 16 vCPUs (Intel Xeon).", "Our DFT code, r²SCAN+rVV10 single point with band energies, 3 runs (40 atoms, 48 k-points, spin-polarised): from 14 min (bands at 12 k-points) to 26 min (bands at 80 k-points) on 16 vCPUs (Intel Xeon), summing to 55 min.", "Our DFT code, r²SCAN+rVV10 single point with band energies (40 atoms, 12 k-points, bands at 13 k-points, spin-polarised): 86 s on 16 vCPUs (Intel Xeon).", "Our DFT code, r²SCAN+rVV10+SOC single point with band energies, 2 runs (40 atoms, 12 k-points, bands at 13 k-points, with a search for the band edges over many further k-points): 3.3 min (after an SCF without the coupling) and 8.6 min on 16 vCPUs (Intel Xeon).", "Together these used 31 vCPU-hours."]}}